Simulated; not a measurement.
{"formula": "K2TlPuO6", "space_group": "Fm-3m", "property": "magnetic ground state among collinear orders", "method": {"name": "r²SCAN", "program": "dft", "known_error": "On compounds of Ce, Yb and the actinides in our tests, it told rightly whether a magnet has a net moment or is an antiferromagnet in 29 of 41, and gave moments to 30 of 43 that have no magnetic order."}, "notes": ["The moments are spins alone, and a site's is that within a sphere whose radius is about 0.4 of its atom's shortest bond.", "The values with spin–orbit coupling rest on a further run, with no atom moved and the spins started along c. All the others leave it out. A small change in an actinide's spin doesn't show that the coupling matters little.", "A partly filled 5f shell has several states in r²SCAN, and a calculation can end in one that is up to 0.1 eV per atom above the lowest, with another gap and another ranking of the magnetic orders.", "The moments on plutonium are the spins alone, without the orbital moment, which opposes the spin and is usually as large or larger. The real moments on plutonium, and their order, may be quite different, or they may vanish.", "r²SCAN puts the filled 5f levels of plutonium too high and the empty ones too low, so the real gap may be much wider than r²SCAN's, as it was by 1.5 to 2 eV in our tests of three dioxides.", "With spin–orbit coupling a gap in r²SCAN is usually too narrow, so it needn't be nearer the real one than the gap without."], "caution": "Some of these results are doubtful; see the notes after them.", "values": {"magnetic_order": "antiferromagnetic", "kind_of_order_is_decided_in_this_method": true, "net_moment_μB_per_formula_unit": 0.0, "site_moments_μB": {"Pu": [1.19, -1.19], "O": [0.04, -0.04]}, "with_spin_orbit": {"sizes_of_spin_moments_μB": {"Pu": 1.1}}, "without_it_on_the_same_k_points": {"sizes_of_spin_moments_μB": {"Pu": 1.19}}, "list_of_orders": [{"order": "the ground state's order (spins opposed in 2/3 of the Pu–Pu pairs at 5.98 Å)", "energy_meV_per_magnetic_atom": -13.6}, {"order": "spins opposed in half of the Pu–Pu pairs at 5.98 Å", "energy_meV_per_magnetic_atom": -8.6}, {"order": "parallel spins", "energy_meV_per_magnetic_atom": 0}, {"order": "no moments", "energy_meV_per_magnetic_atom": 706}]}, "structure": {"cell": {"a": 8.463}, "sites": [["K", "8c", 0.25, 0.25, 0.25], ["Tl", "4a", 0, 0, 0], ["Pu", "4b", 0.5, 0.5, 0.5], ["O", "24e", 0.2643, 0, 0]], "relaxed_in": "r²SCAN", "starting_structure": "a calculated one from the Alexandria database"}, "ground_state": {"method": "r²SCAN", "program": "dft", "energy_above_hull_meV_per_atom": 9}, "notes_on_the_results": {"notes": ["By their coarse meshes of k-points, the list's energies can be several meV off.", "Spins are opposed in 2/3 of the Pu–Pu pairs at 5.98 Å and in none at 8.46 Å. The spins form alternating (100) layers, 4.2 Å apart.", "This is the lowest state found from four collinear starts. The list's distances and energies, per Pu, are from rougher runs with fewer k-points, on the structure relaxed from parallel spins. With the full k-points, and relaxed only where that promised a gain, this state lies 13.5 meV per Pu below parallel spins. Relaxing this order promised next to no gain, so its structure is the one to which the parallel start relaxed. In the list, the state at +706 is a metal."]}}